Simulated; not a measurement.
{"formula": "Na2Nb2SeS3", "space_group": "P3m1", "property": "refractive index and optical absorption", "method": {"name": "r²SCAN by independent particles, moved to HSE06's gap, without excitons, local fields, phonons or spin–orbit coupling", "program": "dft", "known_error": "In our tests on 54 crystals with direct gaps over 1.2 eV, it missed the refractive index measured below the gap by 3% on average, while Abbe numbers were about a quarter too high, and absorption near the edge was often only half the measured."}, "notes": ["The onsets share the error of HSE06's gap. In our tests on 150 semiconductors to which it gave 1 to 4 eV, HSE06 missed the measured gap by 0.3 eV on average, and was up to about 1 eV too narrow in ionic ones."], "structure": {"cell": {"a": 3.452, "c": 14.336}, "sites": [["Na", "1a", 0, 0, 0], ["Na", "1a", 0, 0, 0.491], ["Nb", "1a", 0, 0, 0.2446], ["Nb", "1a", 0, 0, 0.7349], ["Se", "1b", "1/3", "2/3", 0.8522], ["S", "1b", "1/3", "2/3", 0.6279], ["S", "1c", "2/3", "1/3", 0.1369], ["S", "1c", "2/3", "1/3", 0.3522]], "relaxed_in": "r²SCAN", "starting_structure": "a calculated one from the Open Quantum Materials Database"}, "values": {"refractive_index_at_long_wavelengths": 3.28, "electronic_permittivity": 10.8, "refractive_index_at_589_nm": 4.35, "refractive_index_at_589_nm_by_polarisation": {"across c": 4.87, "along c": 3.18}, "birefringence_at_long_wavelengths": 0.855, "birefringence_at_589_nm": 1.69, "abbe_number": null, "onset_of_direct_absorption_at_1_per_μm_eV": 1.62, "onset_above_band_gap_eV": 0.55, "onset_of_direct_absorption_at_10_per_μm_eV": 1.76, "direct_absorption_at_589_nm_per_μm": 32, "efficiency_of_an_ideal_solar_cell_0.5_μm_thick_by_direct_absorption_percent": 17.5}, "ground_state": {"method": "r²SCAN", "program": "dft", "energy_above_hull_meV_per_atom": 7, "magnetic_order": "none"}, "notes_on_the_results": {"notes": ["Every transition is moved up by 0.22 eV, which makes the least direct gap 1.39 eV, as in HSE06. The band gap in HSE06 is 1.07 eV, and without phonons nothing is absorbed between the two.", "The transition across r²SCAN's least direct gap, at H, is forbidden or nearly so: its Kane energy 2|p|²/m is under 0.01 eV. The first transition at that point whose mean Kane energy is 1 eV or more lies 0.25 eV higher.", "Some polarisation reaches 1 per μm at 1.62 eV, and at 1.91 eV all of them do, a spread of 0.29 eV. By axis, it is first reached at 1.62 eV across c and 1.91 eV along c.", "Up to 8 eV, the mean ε₂, smoothed by 0.1 eV, has peaks of 13 at 2.2 eV and 11 at 5.8 eV.", "Light of 589 nm lies above the direct gap, so the index there is the real part of a complex one, which we haven't tested and which can change fast with the wavelength. The mean index doesn't rise from 656 nm to 486, where it is 4.25 and 3.37, so it has no Abbe number.", "Sunlight (AM1.5G) offers 44.9 mA/cm² above the band gap of 1.07 eV, of which a film 500 nm thick on a mirror, with no reflection at its front, absorbs 25.1 by direct transitions. With only the radiative loss of a perfect absorber with that gap, a film's efficiency would be 17.5%. With so indirect a gap a real film also absorbs with a phonon's help, as silicon does, and could be far more efficient.", "The remaining notes are on the crystal's structure and ground state.", "At its size, the gap in r²SCAN is typically 20 to 40% too narrow, by our tests, and can be under half the real one."]}, "run_times": {"this_property": ["HSE06 single point with band energies (8 atoms, 144 k-points, bands at 5 k-points): 26 s on 16 vCPUs (AMD EPYC).", "HSE06 single point (8 atoms, 144 k-points): 34 s on 16 vCPUs (Intel Xeon).", "r²SCAN single point with independent-particle optics (8 atoms, 300 k-points, 79 bands, k·p interpolation between the k-points): 27 s on 4 vCPUs (AMD EPYC).", "r²SCAN single point with independent-particle optics (8 atoms, 300 k-points, 1 k-point for the optics, 22 empty bands): 27 s on 4 vCPUs (Intel Xeon).", "Together these used 20 vCPU-minutes."]}}